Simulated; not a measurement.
{"material": "amorphous Al₅₅B₂₅Si₂₀ oxide", "family": "silicate glasses and oxynitrides", "design": {"base": "Al", "second": "B", "second_percent": 25, "third": "Si", "third_percent": 20, "fourth": null, "fourth_percent": 0, "nitrogen": 0}, "nominal_atomic_percent": {"Al": 21.15, "B": 9.62, "O": 61.54, "Si": 7.69}, "method": "One cell of this glass, which learned potentials quenched from the melt and DFT then relaxed. One cell's values scatter about the glass's. Springs kept the hot anions from pairing. So fast a quench leaves more disorder than a real glass has, and the composition may really crystallise or unmix. VASP then calculated the cells in r²SCAN+rVV10 at one k-point, without spin. A cell counts as relaxed if no force is over 0.15 eV/Å. A learned potential proposes how the ions follow a strain or a field, and directions in which it slides are pinned. That can leave one cell's modulus a fifth too high. The moduli are Voigt's averages, an upper bound. Neighbours are counted within 1.32 times the cation's usual distance to its three nearest anions, and their means are over the cations. The mean bond length averages each kind of bond's median. The formation energy is from the elements' crystals and molecules, whose runs had their own cutoff and k-meshes, with no correction. The electrons' responses are plain r²SCAN's. The spectrum is of independent electrons on a finer mesh, with the empty bands raised by HSE06's shift. Tauc's line is fitted where α is 30,000 to 200,000 per cm, and no gap is given where it ends well below the cells' lowest transitions. The index is at 633 nm, from ε∞ in a finite field, with that spectrum's dispersion.", "check_against_measurements": {"summary": "Against measurements on dense films and bulk glasses of oxides and oxynitrides, this method's mean error, and its root-mean-square error in a change, were: density 1% low and 5% (45 cases); Young's modulus 18% low and 21% (29 cases); index 1% high and 3% (34 cases); dielectric constant κ 3% low and 37% (76 cases); Tauc gap 13% low and 23% (31 cases, and 1 with no value). Over amorphous materials of all sorts, they were 1% high and 2% for 50 bond lengths, and 1% high and 13% for 53 coordination numbers. No formation energy or thermal conductivity was compared.", "properties": {"density": {"bar": "met", "least_change_taken_as_resolved": "12%"}, "Young's modulus": {"bar": "missed, with an error in a change of 21% (23% among films), against a bar of 11% and 64% for predicting no change", "least_change_taken_as_resolved": "26%"}, "refractive index": {"bar": "missed, with an error in a change of 4.1% among films, against a bar of 3.5% and 19% for predicting no change", "least_change_taken_as_resolved": "7%"}, "dielectric constant κ": {"bar": "missed, with an error in a change of 37% (45% among films), against a bar of 15% and 90% for predicting no change", "least_change_taken_as_resolved": "57%"}, "Tauc gap": {"bar": "missed, with an error in a change of 23%, against a bar of 9% and 39% for predicting no change", "least_change_taken_as_resolved": "26%"}, "mean bond length": {"bar": "missed, with an error in a change of 2.7% among films, against a bar of 2% and 22% for predicting no change", "least_change_taken_as_resolved": "4%"}, "mean coordination number": {"bar": "missed, with an error in a change of 13% (15% among films), against a bar of 10% and 69% for predicting no change", "least_change_taken_as_resolved": "17%"}}}, "atoms_in_the_cell": {"Al": 22, "B": 10, "O": 64, "Si": 8}, "density_g_per_cm3": 2.569, "youngs_modulus_gpa": 85.791, "mean_coordination": 4.175, "mean_bond_length_angstrom": 1.708, "formation_energy_ev_per_atom": -2.966, "bulk_modulus_gpa": 48.44, "shear_modulus_gpa": 35.603, "failures": [], "structure_from_the_learned_potential": {"cubic_cell_side_angstrom": 10.791, "positions_angstrom": {"Al": [[10.712, 7.253, 5.569], [1.579, 4.502, 6.066], [1.414, 0.257, 1.978], [8.848, 0.687, 8.441], [1.382, 7.766, 3.113], [10.227, 6.785, 8.908], [7.386, 8.283, 2.308], [4.878, 8.23, 7.867], [7.6, 8.14, 5.664], [4.481, 2.23, 0.076], [8.667, 6.673, 0.5], [1.14, 6.431, 0.334], [9.612, 3.956, 9.303], [6.089, 2.436, 2.908], [2.195, 7.954, 8.513], [3.228, 0.166, 8.512], [9.213, 5.193, 6.397], [9.3, 9.906, 4.364], [1.698, 3.224, 0.38], [10.058, 2.039, 0.304], [3.107, 10.438, 4.01], [10.278, 9.024, 0.807]], "B": [[8.445, 2.613, 6.882], [1.93, 5.01, 2.587], [9.919, 9.06, 7.025], [6.092, 6.398, 0.403], [3.624, 10.427, 0.323], [3.876, 6.993, 10.441], [9.421, 7.19, 3.147], [9.616, 0.689, 2.421], [5.484, 7.705, 4.872], [4.451, 10.584, 6.398]], "O": [[8.725, 6.39, 2.338], [6.875, 3.657, 1.974], [1.921, 9.695, 8.461], [10.478, 10.448, 1.837], [5.848, 7.939, 6.223], [4.693, 10.316, 3.398], [6.588, 7.76, 4.087], [3.31, 10.41, 5.718], [0.124, 9.282, 10.025], [8.531, 3.346, 10.581], [1.208, 6.719, 9.258], [9.021, 1.559, 1.635], [4.991, 6.177, 10.471], [5.467, 1.312, 1.565], [7.958, 1.313, 6.624], [2.442, 1.183, 3.25], [0.207, 3.331, 10.124], [2.079, 3.851, 3.402], [4.641, 9.719, 0.86], [8.408, 3.682, 6.104], [3.301, 7.596, 7.084], [6.963, 9.963, 2.219], [10.208, 9.1, 5.607], [2.22, 6.207, 3.049], [3.547, 1.696, 7.682], [5.841, 3.192, 10.37], [8.755, 6.736, 5.705], [2.87, 3.138, 9.77], [0.869, 1.831, 1.169], [1.438, 4.81, 1.281], [4.507, 9.989, 7.688], [10.678, 7.85, 7.423], [4.551, 2.838, 3.665], [6.338, 8.068, 8.744], [1.822, 9.536, 3.197], [8.711, 7.579, 9.423], [4.208, 7.43, 4.554], [2.341, 10.37, 0.662], [7.758, 10.3, 9.096], [1.496, 1.113, 8.879], [3.791, 7.901, 9.368], [2.86, 6.836, 0.457], [8.661, 8.415, 0.917], [3.988, 0.601, 10.121], [8.443, 8.778, 7.202], [5.562, 0.431, 5.994], [0.119, 5.388, 5.859], [9.678, 0.657, 3.774], [7.224, 5.514, 0.128], [1.481, 3.375, 7.332], [7.013, 1.636, 4.128], [8.874, 8.467, 3.422], [10.03, 0.806, 9.79], [3.293, 2.824, 1.333], [7.7, 9.996, 5.131], [2.988, 5.385, 5.815], [6.299, 7.343, 1.295], [9.524, 5.271, 8.148], [0.586, 7.774, 1.449], [9.028, 2.545, 8.141], [10.606, 6.998, 3.77], [1.658, 7.652, 5.112], [10.209, 10.355, 7.716], [10.142, 5.952, 10.614]], "Si": [[7.075, 3.812, 0.405], [2.327, 2.483, 8.365], [3.033, 6.968, 5.586], [6.996, 0.675, 5.366], [5.492, 10.496, 2.023], [7.764, 8.729, 8.758], [0.48, 10.548, 9.074], [3.146, 2.666, 2.973]]}}, "structure_relaxed_by_dft": {"cubic_cell_side_angstrom": 10.803, "positions_angstrom": {"Al": [[10.729, 7.274, 5.588], [1.581, 4.52, 6.075], [1.416, 0.259, 1.971], [8.867, 0.673, 8.457], [1.38, 7.775, 3.122], [10.244, 6.787, 8.932], [7.391, 8.302, 2.31], [4.88, 8.244, 7.885], [7.605, 8.144, 5.691], [4.481, 2.233, 0.072], [8.677, 6.68, 0.502], [1.142, 6.447, 0.343], [9.621, 3.925, 9.285], [6.1, 2.427, 2.903], [2.194, 7.965, 8.528], [3.23, 0.173, 8.518], [9.23, 5.201, 6.407], [9.303, 9.906, 4.367], [1.699, 3.231, 0.375], [10.071, 2.044, 0.303], [3.11, 10.446, 4.004], [10.29, 9.031, 0.813]], "B": [[8.48, 2.599, 6.872], [1.936, 5.015, 2.587], [9.925, 9.068, 7.049], [6.095, 6.404, 0.416], [3.627, 10.438, 0.311], [3.873, 7.019, 10.466], [9.434, 7.195, 3.151], [9.625, 0.689, 2.418], [5.488, 7.731, 4.882], [4.462, 10.596, 6.4]], "O": [[8.756, 6.393, 2.329], [6.883, 3.65, 1.965], [1.922, 9.71, 8.482], [10.495, 10.463, 1.83], [5.852, 7.959, 6.243], [4.693, 10.324, 3.382], [6.595, 7.789, 4.098], [3.325, 10.425, 5.708], [0.114, 9.28, 10.036], [8.54, 3.348, 10.58], [1.222, 6.718, 9.269], [9.031, 1.563, 1.63], [4.99, 6.192, 10.496], [5.46, 1.313, 1.56], [7.996, 1.297, 6.613], [2.45, 1.179, 3.244], [0.203, 3.335, 10.137], [2.088, 3.85, 3.4], [4.655, 9.731, 0.84], [8.453, 3.678, 6.103], [3.302, 7.606, 7.103], [6.975, 9.983, 2.209], [10.201, 9.105, 5.622], [2.213, 6.214, 3.061], [3.532, 1.695, 7.664], [5.84, 3.201, 10.377], [8.758, 6.744, 5.725], [2.87, 3.136, 9.774], [0.87, 1.837, 1.171], [1.453, 4.816, 1.273], [4.502, 10.001, 7.697], [10.689, 7.858, 7.448], [4.565, 2.839, 3.655], [6.334, 8.084, 8.771], [1.824, 9.543, 3.196], [8.715, 7.57, 9.436], [4.205, 7.465, 4.568], [2.345, 10.387, 0.657], [7.778, 10.31, 9.136], [1.494, 1.117, 8.88], [3.789, 7.928, 9.391], [2.858, 6.863, 0.478], [8.672, 8.424, 0.92], [3.986, 0.613, 10.125], [8.445, 8.793, 7.229], [5.584, 0.431, 6.019], [0.126, 5.415, 5.883], [9.682, 0.644, 3.774], [7.23, 5.518, 0.129], [1.472, 3.391, 7.337], [7.016, 1.622, 4.126], [8.879, 8.477, 3.42], [10.051, 0.804, 9.807], [3.292, 2.818, 1.325], [7.707, 9.994, 5.139], [2.992, 5.401, 5.813], [6.314, 7.342, 1.315], [9.545, 5.267, 8.163], [0.587, 7.787, 1.462], [9.052, 2.528, 8.144], [10.619, 7.023, 3.789], [1.657, 7.676, 5.127], [10.222, 10.365, 7.731], [10.169, 5.987, 10.638]], "Si": [[7.085, 3.819, 0.394], [2.32, 2.487, 8.365], [3.033, 6.99, 5.597], [7.012, 0.665, 5.372], [5.5, 10.506, 2.01], [7.769, 8.735, 8.789], [0.483, 10.557, 9.092], [3.153, 2.664, 2.968]]}}, "run_times": ["melt and quench on the learned potential PET-MAD-S 1.6 (with VASP's single points, to correct its pressure), 6 runs (99 to 104 atoms): 3,934 to 8,852 s each on 4 vCPUs (AMD EPYC, Intel Xeon).", "r²SCAN+rVV10 relaxation in VASP, 6 runs (99 to 104 atoms): 181 to 474 s each on 16 vCPUs (AMD EPYC, Intel Xeon).", "r²SCAN response to a field in VASP, 4 runs (99 to 104 atoms): 768 to 1,307 s each on 16 vCPUs (AMD EPYC).", "r²SCAN+rVV10 force constants in VASP, 4 runs (99 to 104 atoms): 564 to 629 s each on 16 vCPUs (AMD EPYC, Intel Xeon).", "r²SCAN+rVV10 elastic constants in VASP, 6 runs (99 to 104 atoms): 710 to 942 s each on 16 vCPUs (AMD EPYC, Intel Xeon).", "HSE06 levels in VASP, 4 runs (99 to 104 atoms): 94 to 126 s each on 16 vCPUs (AMD EPYC, Intel Xeon).", "r²SCAN optical spectrum in VASP, 4 runs (99 to 104 atoms): 550 to 749 s each on 16 vCPUs (AMD EPYC).", "r²SCAN response to a field in VASP (again, by damped steps, as the Born charges had missed their sum rule) (104 atoms): 1,020 s on 16 vCPUs (Intel Xeon)."]}